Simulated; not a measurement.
{"formula": "Ba3Sr7Ga4", "space_group": "C2/m", "property": "magnetic moments under pressure", "method": {"name": "r²SCAN, from cells of slightly less and more volume with the shape and atoms relaxed, at 0 K", "program": "dft", "known_error": "In our tests of r²SCAN on three strongly magnetic metals, the net moment's fall with pressure was within 12% of the measured one in two of them, but three times too small in YFe₂, and in 29 crystals whose d ln m/d ln V was 1 or more, another meta-GGA found no magnetic order in half, and typically differed by a factor of two in the rest."}, "caution": "The crystal's structure or ground state is in some doubt; see the notes after the results.", "values": {"log_moment_slope_with_log_volume": 1.19, "hydrostatic_bulk_modulus_GPa": 18.0}, "structure": {"cell": {"a": 19.64, "b": 5.579, "c": 12.918, "beta": 125.46}, "sites": [["Ba", "2a", 0, 0, 0], ["Ba", "4i", 0.3074, 0, 0.2888], ["Sr", "2c", 0, 0, 0.5], ["Sr", "4i", 0.171, 0, 0.4098], ["Sr", "4i", 0.305, 0, 0.9587], ["Sr", "4i", 0.4905, 0, 0.7321], ["Ga", "4i", 0.1024, 0, 0.8292], ["Ga", "4i", 0.3187, 0, 0.7208]], "relaxed_in": "r²SCAN", "starting_structure": "a calculated one from the Alexandria database"}, "ground_state": {"method": "r²SCAN", "program": "dft", "energy_above_hull_meV_per_atom": 75, "magnetic_order": "ferromagnetic"}, "notes_on_the_results": {"notes": ["With 2% less and more volume (steps of 0.02 in ln V), and the shape and atoms relaxed, in the same magnetic order, the pressure changes by +0.37 and −0.35 GPa, which is a bulk modulus of 18.0 GPa. Each 1% of volume changes a by 0.39%, b by 0.15% and c by 0.22%, and the angles too.", "The integral of the spin density's size, which is 0.27 μB per atom, changes by −2.39% when squeezed and by +2.37% when stretched, so d ln m/d ln V is 1.19. The net moment changes by −0.019 and +0.015 μB per formula unit.", "The remaining notes are on the crystal's structure and ground state.", "DFT often gives a metal weak moments that the real one lacks, so this one's may not be real."]}, "run_times": {"this_property": ["r²SCAN relaxation in a fixed cell, 9 runs (14 atoms, 160 k-points, spin-polarised): from 63 s (2 steps) to 5.3 min (4 steps) on 16 vCPUs, summing to 34 min."]}}